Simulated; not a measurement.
{"formula": "CaTiO3", "space_group": "I4/mcm", "property": "elastic stiffness", "method": {"name": "r²SCAN, from the stresses under small strains with the atoms relaxed, at 0 K", "program": "dft", "known_error": "In our tests of r²SCAN on semiconductors and insulators without moments, the bulk modulus was typically 6% from the measured one (167 crystals), and the shear modulus 4%, mostly too high (57)."}, "notes": ["The remaining notes are on the crystal's structure and ground state.", "The gap in r²SCAN is typically 20 to 30% too narrow, by our tests."], "caution": "Some of these results are doubtful; see the notes after them.", "structure": {"cell": {"a": 5.362, "c": 7.778}, "sites": [["Ca", "4b", 0, 0.5, 0.25], ["Ti", "4c", 0, 0, 0], ["O", "4a", 0, 0, 0.25], ["O", "8h", 0.1914, 0.6914, 0]], "relaxed_in": "r²SCAN", "starting_structure": "a calculated one from the Materials Project"}, "values": {"bulk_modulus_GPa": null, "shear_modulus_GPa": null, "young_modulus_GPa": null, "poisson_ratio": null, "elastically_stable": null, "elastic_constants_GPa": null, "density_g_per_cm3": 4.04}, "measured": ["Measured on CaTiO3 (orthorhombic phase II, Pnma): density 4.1 g/cm³ (298 K).", "Measured on CaTiO3 (orthorhombic, Pnma): density 4.1 g/cm³.", "Measured on CaTiO3 (Pnma): density 4 g/cm³."], "ground_state": {"method": "r²SCAN", "program": "dft", "energy_above_hull_meV_per_atom": 18, "magnetic_order": "none"}, "notes_on_the_results": {"notes": ["A strain of about 1% moves atoms by up to 0.25 Å, and that cell ends about 2 meV per atom below the relaxed crystal. So the crystal is unstable, or only a small barrier keeps it from a lower structure, and there are no reliable elastic constants. Atoms of the site O1, counting that element's sites in the structure's order, move furthest, one of them roughly along b, under the strain ε₂ = +1%, ε₅ = −1.5% (x along a and y in the plane of a and b).", "A linear fit to the stresses all the same gives, in GPa, C₁₁ = 300, C₁₂ = 99.1, C₁₃ = 123, C₃₃ = 399, C₄₄ = 111, C₆₆ = 133 (atoms relaxed under strains of about 1%, x along a and y in the plane of a and b). Hill's mean of those gives a bulk modulus of 185 GPa and a shear modulus of 114 GPa. These numbers may be far off, and don't count as results.", "That fit includes the lower structure's stress, so its numbers aren't this crystal's.", "The remaining notes are on the crystal's structure and ground state.", "The crystal lies 18 meV per atom above another structure of this formula, a measured one (COD 1567488) in space group Pnma."]}, "run_times": {"this_property": ["r²SCAN relaxation in a fixed cell for the elastic constants, 2 runs (10 atoms, 200 k-points): 32 s (11 steps) and 39 s (12 steps) on 16 vCPUs (AMD EPYC).", "r²SCAN relaxation in a fixed cell for the elastic constants, 2 runs (10 atoms, 200 k-points, 4 steps): 15 to 16 s each on 4 vCPUs (AMD EPYC).", "Together these used 21 vCPU-minutes."]}}